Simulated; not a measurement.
{"formula": "ZrTiCo2Ir2Zn2", "space_group": "P-4m2", "property": "plasma frequency and Fermi velocity", "method": {"name": "r²SCAN", "program": "The DFT code and BoltzTraP2 26.3.1", "known_error": "In our tests on 28 metals, its plasma frequencies missed the measured ones by 13% in the median and were mostly too high, most of all in the magnets Fe and FeSn, at 1.7 and 2.6 times the measured."}, "notes": ["BoltzTraP2 interpolated the bands from 663 irreducible k-points. The sums over the Fermi surface are at 300 K, without spin–orbit coupling. The plasma frequency is Drude's, unscreened. All electrons are taken to have one mean free path λ, which isn't calculated. Correlations that make electrons heavier are left out.", "These are the figures of the magnetic order that is given, and can change much with that order.", "The remaining notes are on the crystal's structure and ground state.", "r²SCAN puts the magnetic metals Cr, Fe and Co too low in energy beside many of their compounds, so one that has been made can seem unstable, most of all where that element is among its competing phases.", "r²SCAN can give a metal moments that are too large, or that the real one lacks, and can choose the wrong order."], "structure": {"cell": {"a": 4.247, "c": 6.272}, "sites": [["Zr", "1a", 0, 0, 0], ["Ti", "1c", 0.5, 0.5, 0.5], ["Co", "2g", 0, 0.5, 0.264], ["Ir", "2g", 0, 0.5, 0.7368], ["Zn", "1b", 0.5, 0.5, 0], ["Zn", "1d", 0, 0, 0.5]], "relaxed_in": "r²SCAN", "starting_structure": "a calculated one from the Open Quantum Materials Database"}, "values": {"plasma_frequency_eV": 2.79, "rms_fermi_velocity_1e5_m_per_s": 3.88, "resistivity_times_mean_free_path_1e-16_ohm_m2": 25.9, "lowest_plasma_frequency_eV": 2.2, "highest_plasma_frequency_eV": 3.69, "resistivity_times_mean_free_path_along_best_axis_1e-16_ohm_m2": 16.1, "resistivity_times_mean_free_path_along_worst_axis_1e-16_ohm_m2": 37.3}, "ground_state": {"method": "r²SCAN", "program": "dft", "energy_above_hull_meV_per_atom": 67, "magnetic_order": "antiferromagnetic"}, "notes_on_the_results": {"notes": ["The plasma frequency is 2.20 eV in the ab plane and 3.69 along c, with a root mean square of 2.79. On their own k-mesh, these sums have 0.28 states per eV and atom at the Fermi level.", "The resistivity times λ is 37.3 × 10⁻¹⁶ Ω m² in the ab plane and 16.1 along c, with a harmonic mean of 25.9."]}, "run_times": {"this_property": ["r²SCAN single point with band energies, 6 runs (16 atoms, 384 k-points, spin-polarised): from 62 s (bands at 95 k-points) to 2.2 min (bands at 320 k-points) on 16 vCPUs (AMD EPYC), summing to 10 min.", "BoltzTraP2, band interpolation and Boltzmann transport, 3 runs (16 atoms, 16 bands): from 8 s (95 irreducible k-points) to 11 s (663 irreducible k-points) on 4 vCPUs (AMD EPYC), summing to 28 s.", "Together these used 2.8 vCPU-hours."]}}